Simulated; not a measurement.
{"formula": "C14H14CdN2O5", "space_group": "P-1", "property": "orbital make-up of the electronic states", "method": {"name": "r²SCAN+rVV10, with Löwdin's projections of the states", "program": "our DFT code", "known_error": "In our tests on 61 crystals, our DFT code and VASP agreed within 0.05 eV on a centre and 1 point on a share nine times in ten, but another choice of orbitals often changes a share by 10 to 60% of itself, and typically moves a centre by 0.1 eV, or by 0.3 for an early metal's d and 0.7 for a metal's p."}, "notes": ["Our DFT code projects the states on free atoms' orbitals, made orthogonal by Löwdin's method, and our own script averages over energy, so counts and shares are approximate.", "A shell's centre is the mean energy of the middle 80% of its filled states, over all its element's atoms, and its marks are the means around their 10% and 90% points. Its count includes its share of the bonds, so a formally empty shell has one too.", "What a shell has below the lowest energy that is counted, as in the 2s bands of N, O and F, is left out, so its count can be short.", "In our tests against measurement (in arXiv:1505.05245 and arXiv:2007.11150), r²SCAN put the d states of Zn and Cd 1.6 to 3.2 eV too high.", "Energies are from the valence-band top, and states are counted down to −12 eV, or −17 for Cd 4d. A shell may have gaps between its marks, so its centre is a mean and needn't be a level. Weight in a distant band can pull a mark far out, and the centre too.", "The shares of the highest filled and the lowest empty state are means over any states that are degenerate with them. Those within 0.3 eV can differ, since a flatter band nearby can outweigh that state.", "The rest of the states lies in shells that aren't named, such as most elements' outer s, or in no orbital, as between the atoms. Most metals' empty p shells aren't projected on, so their neighbours' counts and shares take in part of that weight.", "The remaining notes are on the crystal's structure and ground state.", "The gap in r²SCAN+rVV10 is typically 20 to 30% too narrow, by our tests."], "structure": {"cell": {"a": 7.168, "b": 8.075, "c": 12.643, "alpha": 111.23, "beta": 91.48, "gamma": 96.65}, "sites": [["N", "2i", 0.1544, 0.2989, 0.1402], ["N", "2i", 0.2824, 0.6648, 0.3842], ["H", "2i", 0.0506, 0.1819, 0.2515], ["H", "2i", 0.0969, 0.561, 0.4724], ["H", "2i", 0.1177, 0.2122, 0.5495], ["H", "2i", 0.167, 0.0092, 0.4483], ["H", "2i", 0.218, 0.5787, 0.9511], ["H", "2i", 0.212, 0.0561, 0.5962], ["H", "2i", 0.2663, 0.3936, 0.0212], ["H", "2i", 0.255, 0.0934, 0.801], ["H", "2i", 0.3154, 0.5614, 0.8357], ["H", "2i", 0.2939, 0.8412, 0.9577], ["H", "2i", 0.3608, 0.2026, 0.3558], ["H", "2i", 0.4324, -0.0261, 0.8272], ["H", "2i", 0.4714, 0.2124, 0.8722], ["H", "2i", 0.4878, 0.7732, 0.3075], ["Cd", "2i", 0.0497, 0.5712, 0.2337], ["C", "2i", 0.1209, 0.1598, 0.1735], ["C", "2i", 0.1352, 0.8419, 0.1533], ["C", "2i", 0.1717, 0.9924, 0.1111], ["C", "2i", 0.2167, 0.1134, 0.5302], ["C", "2i", 0.2391, 0.2768, 0.044], ["C", "2i", 0.2372, 0.6287, 0.4761], ["C", "2i", 0.2547, 0.9701, 0.0093], ["C", "2i", 0.2885, 0.1135, 0.9731], ["C", "2i", 0.3005, 0.6214, 0.6694], ["C", "2i", 0.3613, 0.6738, 0.5715], ["C", "2i", 0.368, 0.0964, 0.862], ["C", "2i", 0.4094, 0.2018, 0.5249], ["C", "2i", 0.4556, 0.747, 0.3839], ["C", "2i", 0.4602, 0.2394, 0.4294], ["O", "2i", 0.066, 0.8719, 0.2481], ["O", "2i", 0.1329, 0.5427, 0.6575], ["O", "2i", 0.1757, 0.6883, 0.0932], ["O", "2i", 0.2337, 0.4949, 0.8741], ["O", "2i", 0.4163, 0.6564, 0.7527]], "relaxed_in": "r²SCAN+rVV10", "starting_structure": "a measured one from the Crystallography Open Database"}, "values": {"filled_shells": {"N 2p": {"electrons_per_atom": 3.5, "centre_eV": -3.75, "lower_mark_eV": -8.4, "upper_mark_eV": -0.7}, "H 1s": {"electrons_per_atom": 0.6, "centre_eV": -5.0, "lower_mark_eV": -9.0, "upper_mark_eV": -2.4}, "Cd 4d": {"electrons_per_atom": 10.0, "centre_eV": -5.98, "lower_mark_eV": -6.7, "upper_mark_eV": -4.3}, "C 2p": {"electrons_per_atom": 2.7, "centre_eV": -4.51, "lower_mark_eV": -9.0, "upper_mark_eV": -0.9}, "O 2p": {"electrons_per_atom": 4.8, "centre_eV": -2.78, "lower_mark_eV": -6.9, "upper_mark_eV": -0.3}}, "shares_within_0.3_eV_of_the_valence_band_top_percent": {"O 2p": 58, "C 2p": 25, "N 2p": 8, "Cd 4d": 3, "H 1s": 2, "the rest": 3}, "shares_within_0.3_eV_of_the_conduction_band_bottom_percent": {"C 2p": 74, "O 2p": 11, "N 2p": 10, "H 1s": 1, "the rest": 5}, "shares_of_the_highest_filled_state_percent": {"O 2p": 44, "C 2p": 28, "N 2p": 15, "Cd 4d": 4, "H 1s": 3, "the rest": 5}, "shares_of_the_lowest_empty_state_percent": {"C 2p": 75, "O 2p": 14, "N 2p": 7, "the rest": 4}}, "ground_state": {"method": "r²SCAN+rVV10", "program": "our DFT code", "energy_above_hull_meV_per_atom": 149, "magnetic_order": "none"}, "notes_on_the_results": {"notes": ["The remaining notes are on the crystal's structure and ground state.", "Its volume ends 7% smaller than in the measured structure from which it began. The calculation leaves out thermal and zero-point expansion."]}, "run_times": {"this_property": ["Our DFT code, r²SCAN+rVV10 single point with density of states (72 atoms, 48 k-points, 320-point k-mesh for the density of states): 4.1 min on 16 vCPUs (AMD EPYC)."]}}